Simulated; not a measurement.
{"formula": "C14H14Cl2N2O4Pt", "space_group": "C2/c", "property": "electric field gradients and quadrupole couplings", "method": {"name": "r²SCAN+rVV10", "program": "dft", "known_error": "In our tests on 74 crystals, 83 quadrupole couplings of various elements lay typically 10% from the measured ones, and within 25% four times in five, though small ones can be far off."}, "notes": ["The gradients are for atoms at rest. Vzz is the tensor's principal value of largest size. A coupling is the size of eQVzz/h, for the isotope's tabulated quadrupole moment Q (Stone, IAEA, INDC(NDS)-0833, 2021). A site's number counts its element's sites in the structure's order.", "Spin–orbit coupling is left out, which can move the gradients at and beside Pt. In our tests it moved some heavy elements' by next to nothing, and Bi's in Bi₂Se₃ by over half.", "Our tests had no ²H, and no ¹⁴N in a molecule. Where water or a CH₃, NH₃ or NH₄ group turns, a measured coupling is an average, and can be far smaller.", "The remaining notes are on the crystal's structure and ground state.", "In a crystal of molecules, the gap in r²SCAN+rVV10 was typically 35 to 45% narrower than by G₀W₀ in our tests.", "With spin–orbit coupling a gap in r²SCAN+rVV10 is usually too narrow, so it needn't be nearer the real one than the gap without."], "caution": "Some of these results are doubtful; see the notes after them.", "structure": {"cell": {"a": 13.097, "b": 8.126, "c": 14.761, "beta": 96.29}, "sites": [["N", "8f", 0.0663, 0.0473, 0.1824], ["H", "8f", 0.0185, 0.2637, 0.9885], ["H", "8f", 0.0531, 0.0397, 0.4211], ["H", "8f", 0.1349, 0.4036, 0.3434], ["H", "8f", 0.1701, 0.2825, 0.444], ["H", "8f", 0.1905, 0.0714, 0.2816], ["H", "8f", 0.2262, 0.2094, 0.8017], ["H", "8f", 0.2377, 0.0865, 0.5978], ["Pt", "4e", 0, 0.8694, 0.25], ["C", "8f", 0.0188, 0.0996, 0.102], ["C", "8f", 0.0589, 0.224, 0.0529], ["C", "8f", 0.1515, 0.2959, 0.0874], ["C", "8f", 0.1556, 0.1171, 0.2164], ["C", "8f", 0.1809, 0.3984, 0.4093], ["C", "8f", 0.2005, 0.2408, 0.1701], ["C", "8f", 0.1994, 0.4304, 0.0384], ["O", "8f", 0.1439, 0.4679, 0.9607], ["O", "8f", 0.2198, -0.0044, 0.4335], ["Cl", "8f", 0.0811, 0.3286, 0.6716]], "relaxed_in": "r²SCAN+rVV10", "starting_structure": "a measured one from the Crystallography Open Database"}, "values": {"sites": {"N": {"Vzz_1e21_V_per_m2": -3.61, "asymmetry": 0.19, "isotope": "14N", "quadrupole_coupling_size_MHz": 1.78, "highest_NQR_line_MHz": 1.42}, "H1": {"Vzz_1e21_V_per_m2": 2.68, "asymmetry": 0.05, "isotope": "2H", "quadrupole_coupling_size_MHz": 0.185, "highest_NQR_line_MHz": 0.141}, "H2": {"Vzz_1e21_V_per_m2": 2.7, "asymmetry": 0.08, "isotope": "2H", "quadrupole_coupling_size_MHz": 0.187, "highest_NQR_line_MHz": 0.144}, "H3": {"Vzz_1e21_V_per_m2": 2.75, "asymmetry": 0.09, "isotope": "2H", "quadrupole_coupling_size_MHz": 0.19, "highest_NQR_line_MHz": 0.147}, "H4": {"Vzz_1e21_V_per_m2": 2.71, "asymmetry": 0.08, "isotope": "2H", "quadrupole_coupling_size_MHz": 0.187, "highest_NQR_line_MHz": 0.144}, "H5": {"Vzz_1e21_V_per_m2": 2.69, "asymmetry": 0.07, "isotope": "2H", "quadrupole_coupling_size_MHz": 0.186, "highest_NQR_line_MHz": 0.142}, "H6": {"Vzz_1e21_V_per_m2": 2.79, "asymmetry": 0.03, "isotope": "2H", "quadrupole_coupling_size_MHz": 0.193, "highest_NQR_line_MHz": 0.146}, "H7": {"Vzz_1e21_V_per_m2": 2.75, "asymmetry": 0.09, "isotope": "2H", "quadrupole_coupling_size_MHz": 0.19, "highest_NQR_line_MHz": 0.146}, "Pt": {"Vzz_1e21_V_per_m2": null}, "C1": {"Vzz_1e21_V_per_m2": -3.11, "asymmetry": 0.8}, "C2": {"Vzz_1e21_V_per_m2": 3.57, "asymmetry": 0.21}, "C3": {"Vzz_1e21_V_per_m2": 2.99, "asymmetry": 0.5}, "C4": {"Vzz_1e21_V_per_m2": -3.07, "asymmetry": 0.8}, "C5": {"Vzz_1e21_V_per_m2": 5.18, "asymmetry": 0.03}, "C6": {"Vzz_1e21_V_per_m2": 3.52, "asymmetry": 0.16}, "C7": {"Vzz_1e21_V_per_m2": 3.22, "asymmetry": 0.93}, "O1": {"Vzz_1e21_V_per_m2": 15.3, "asymmetry": 0.25, "isotope": "17O", "quadrupole_coupling_size_MHz": 9.49, "highest_NQR_line_MHz": 2.81}, "O2": {"Vzz_1e21_V_per_m2": -14.7, "asymmetry": 0.05, "isotope": "17O", "quadrupole_coupling_size_MHz": 9.09, "highest_NQR_line_MHz": 2.73}, "Cl": {"Vzz_1e21_V_per_m2": 20.0, "asymmetry": 0.11, "Vzz_axis": "towards a neighbouring Pt", "isotope": "35Cl", "quadrupole_coupling_size_MHz": 39.5, "highest_NQR_line_MHz": 19.8}}}, "ground_state": {"method": "r²SCAN+rVV10", "program": "dft", "energy_above_hull_meV_per_atom": 246, "magnetic_order": "none"}, "notes_on_the_results": {"notes": ["In 10²¹ V/m², Vzz comes out as +1.68 (asymmetry 0.73) at Pt. That isn't given as a value, since it's what is left of large parts that cancel, on which our codes have disagreed.", "Among the atoms of Cl, Vzz lies along 2 different directions.", "By Löwdin's projections, Cl's p orbital along the axis of Vzz holds 1.62 electrons, and the two across it 1.96 each on average. These counts move charge from anions to cations, so they compare only between sites with like neighbours, and to about 0.03 electron. In our tests such counts followed large changes of a gradient, but not always those of about 10%.", "Where the asymmetry is near 1, Vzz's sign and axis say little.", "The remaining notes are on the crystal's structure and ground state.", "The ground state's band edges weren't searched for again with spin–orbit coupling, so its gap with that may be too wide."]}, "run_times": {"this_property": ["r²SCAN+rVV10 single point with electric field gradients (74 atoms, 50 k-points): 28 s on 16 vCPUs (Intel Xeon).", "r²SCAN+rVV10 single point (74 atoms, 50 k-points): 49 s on 16 vCPUs (Intel Xeon).", "Together these used 21 vCPU-minutes."]}}